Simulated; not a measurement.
{"formula": "Tl3Ga9O2S13", "space_group": "P-6", "property": "phonon spectrum", "method": {"name": "harmonic phonons by finite displacements in r²SCAN", "program": "The DFT code for the forces and phonopy 4.13 for the interpolation, with our own scripts for the force constants and sums", "known_error": "In our tests of r²SCAN on insulators without moments, the highest optical frequency at Γ, without any longitudinal shift, was typically 1.3% from the measured one (91 crystals) and the entropy at 298 K 1.2% (62), with nine in ten within about 6 and 4%, but one soft polar mode was 30% too low."}, "notes": ["The force constants are from frozen waves at 4 distinct wavevectors, on a superlattice that is at least 14 Å across.", "The LO–TO splitting is from Born charges and ε∞ found by perturbation theory with r²SCAN.", "The optical frequencies at Γ are without the shift of the longitudinal modes.", "The sums over the modes are given whether or not the crystal survives to each temperature, and leave out anharmonicity and thermal expansion.", "An instability between the calculated wavevectors could be missed, as could a weak one to a uniform strain.", "The Debye temperature is that of a Debye spectrum with the same mean frequency, and can lie far from the usual one, which rests on the sound waves.", "The dispersion's lines are in the reciprocal axes of the conventional cell, and run from Γ up to the wave that doubles the primitive cell. A point with * is interpolated, which is least sure for the lowest branches, and can make a real mode imaginary. At ζ = 0 the longitudinal modes have their shift for that direction.", "The vibrations are calculated without spin–orbit coupling, which can shift them with such heavy atoms.", "The remaining notes are on the crystal's structure and ground state.", "The gap in r²SCAN is typically 20 to 30% too narrow, by our tests.", "With spin–orbit coupling a gap in r²SCAN is usually too narrow, so it needn't be nearer the real one than the gap without."], "structure": {"cell": {"a": 9.643, "c": 7.443}, "sites": [["Tl", "1a", 0, 0, 0], ["Tl", "1b", 0, 0, 0.5], ["Tl", "1c", "1/3", "2/3", 0], ["Ga", "3k", 0.072, 0.4566, 0.5], ["Ga", "6l", 0.4421, 0.2458, 0.2348], ["O", "2i", "2/3", "1/3", 0.2361], ["S", "1d", "1/3", "2/3", 0.5], ["S", "3j", 0.3616, 0.3337, 0], ["S", "3k", 0.3852, 0.3388, 0.5], ["S", "6l", 0.0222, 0.3176, 0.2453]], "relaxed_in": "r²SCAN", "starting_structure": "a calculated one from the Materials Project"}, "values": {"has_imaginary_modes": false, "highest_frequency_cm-1": 630, "optical_frequencies_at_gamma_cm-1": [17, 17, 20, 24, 24, 26, 39, 39, 41, 48, 64, 69, 69, 94, 95, 95, 99, 99, 101, 106, 106, 107, 107, 107, 112, 117, 117, 132, 133, 133, 138, 148, 148, 164, 164, 165, 165, 165, 177, 177, 216, 220, 222, 242, 253, 253, 278, 279, 313, 313, 317, 321, 321, 333, 347, 347, 351, 351, 362, 362, 362, 362, 363, 365, 368, 370, 374, 374, 386, 386, 388, 392, 393, 393, 596, 596, 611, 611], "highest_longitudinal_frequency_at_gamma_cm-1": 630, "frequencies_at_zone_boundary_cm-1": {"L": [16, 19, 24, 26, 28, 29, 30, 37, 38, 41, 56, 68, 69, 76, 78, 79, 85, 90, 96, 101, 101, 102, 107, 110, 114, 115, 119, 127, 129, 130, 130, 132, 137, 142, 148, 152, 154, 154, 158, 162, 167, 169, 170, 210, 217, 238, 241, 245, 247, 262, 281, 314, 314, 323, 332, 335, 340, 343, 344, 346, 349, 356, 361, 362, 363, 366, 371, 372, 376, 378, 384, 388, 391, 391, 393, 397, 397, 601, 604, 604, 607], "M": [17, 19, 19, 20, 21, 22, 30, 31, 38, 42, 42, 46, 64, 64, 67, 68, 88, 92, 92, 95, 97, 101, 103, 106, 107, 109, 109, 115, 116, 117, 126, 138, 138, 144, 147, 152, 159, 163, 164, 165, 167, 172, 177, 219, 220, 221, 246, 251, 255, 278, 279, 313, 313, 317, 323, 334, 337, 344, 348, 348, 350, 360, 362, 363, 364, 364, 365, 371, 371, 378, 381, 386, 386, 389, 392, 393, 397, 595, 596, 614, 630], "A": [18, 18, 22, 22, 28, 28, 29, 38, 40, 47, 51, 51, 71, 71, 71, 82, 89, 98, 98, 98, 98, 100, 110, 110, 115, 115, 115, 116, 128, 131, 131, 131, 131, 148, 148, 154, 155, 155, 158, 170, 170, 171, 171, 209, 213, 239, 243, 243, 249, 263, 278, 314, 314, 324, 324, 332, 337, 343, 343, 346, 346, 363, 363, 364, 367, 371, 371, 371, 378, 378, 382, 388, 388, 390, 390, 398, 406, 601, 601, 603, 603]}, "dispersion_cm-1": {"(ζ, 0, 0)": {"ζ = 0": [0, 0, 0, 17, 18, 20, 24, 25, 26, 39, 41, 48, 51, 64, 69, 69, 94, 95, 95, 99, 100, 101, 106, 107, 107, 107, 110, 112, 117, 117, 132, 133, 138, 142, 148, 148, 164, 164, 165, 165, 167, 177, 179, 216, 220, 222, 242, 253, 256, 278, 279, 313, 313, 317, 321, 330, 333, 347, 351, 351, 351, 362, 362, 362, 363, 365, 367, 368, 370, 374, 384, 386, 386, 388, 391, 393, 397, 596, 596, 611, 630], "ζ = 1/4*": [15, 16, 18, 19, 20, 23, 26, 27, 35, 39, 41, 47, 52, 66, 67, 68, 93, 94, 95, 96, 97, 102, 105, 105, 107, 108, 110, 114, 116, 117, 129, 135, 138, 142, 148, 150, 162, 164, 165, 166, 167, 174, 177, 219, 220, 220, 244, 253, 256, 278, 279, 313, 313, 317, 322, 332, 335, 346, 350, 350, 351, 360, 362, 362, 364, 364, 366, 370, 370, 376, 382, 386, 386, 389, 392, 393, 397, 596, 596, 613, 630], "ζ = 1/2": [17, 19, 19, 20, 21, 22, 30, 31, 38, 42, 42, 46, 64, 64, 67, 68, 88, 92, 92, 95, 97, 101, 103, 106, 107, 109, 109, 115, 116, 117, 126, 138, 138, 144, 147, 152, 159, 163, 164, 165, 167, 172, 177, 219, 220, 221, 246, 251, 255, 278, 279, 313, 313, 317, 323, 334, 337, 344, 348, 348, 350, 360, 362, 363, 364, 364, 365, 371, 371, 378, 381, 386, 386, 389, 392, 393, 397, 595, 596, 614, 630]}, "(ζ, ζ, 0)": {"ζ = 0": [0, 0, 0, 17, 18, 20, 24, 25, 26, 39, 41, 48, 51, 64, 69, 69, 94, 95, 95, 99, 100, 101, 106, 107, 107, 107, 110, 112, 117, 117, 132, 133, 138, 142, 148, 148, 164, 164, 165, 165, 167, 177, 179, 216, 220, 222, 242, 253, 256, 278, 279, 313, 313, 317, 321, 330, 333, 347, 351, 351, 351, 362, 362, 362, 363, 365, 367, 368, 370, 374, 384, 386, 386, 388, 391, 393, 397, 596, 596, 611, 630], "ζ = 1/3*": [16, 16, 20, 20, 21, 22, 32, 34, 38, 40, 46, 57, 60, 61, 63, 67, 91, 93, 93, 94, 98, 98, 101, 107, 109, 109, 112, 114, 116, 118, 121, 137, 138, 144, 151, 151, 158, 163, 164, 164, 167, 171, 178, 218, 220, 221, 246, 252, 254, 278, 280, 312, 314, 317, 325, 335, 336, 343, 348, 349, 350, 360, 361, 363, 363, 364, 365, 371, 371, 379, 379, 386, 386, 389, 392, 393, 397, 595, 595, 621, 623], "ζ = 1/2": [17, 19, 19, 20, 21, 22, 30, 31, 38, 42, 42, 46, 64, 64, 67, 68, 88, 92, 92, 95, 97, 101, 103, 106, 107, 109, 109, 115, 116, 117, 126, 138, 138, 144, 147, 152, 159, 163, 164, 165, 167, 172, 177, 219, 220, 221, 246, 251, 255, 278, 279, 313, 313, 317, 323, 334, 337, 344, 348, 348, 350, 360, 362, 363, 364, 364, 365, 371, 371, 378, 381, 386, 386, 389, 392, 393, 397, 595, 596, 614, 630]}, "(0, 0, ζ)": {"ζ = 0": [0, 0, 0, 17, 17, 21, 24, 24, 35, 39, 39, 44, 48, 64, 69, 69, 95, 95, 97, 99, 99, 101, 106, 106, 107, 107, 107, 113, 117, 117, 133, 133, 133, 138, 148, 148, 164, 164, 165, 165, 165, 177, 177, 216, 222, 231, 242, 253, 253, 278, 279, 313, 313, 321, 321, 333, 338, 347, 347, 351, 351, 362, 362, 362, 362, 364, 365, 370, 374, 374, 386, 386, 388, 391, 393, 393, 404, 596, 596, 611, 611], "ζ = 1/4*": [16, 16, 20, 20, 25, 25, 26, 29, 41, 41, 44, 46, 58, 69, 77, 77, 92, 94, 94, 98, 98, 102, 108, 108, 113, 113, 113, 115, 120, 120, 125, 134, 134, 144, 144, 147, 162, 162, 162, 167, 167, 175, 175, 213, 216, 239, 241, 249, 249, 272, 278, 313, 313, 324, 324, 332, 337, 344, 344, 348, 348, 361, 361, 364, 366, 368, 368, 369, 376, 376, 385, 388, 388, 391, 391, 394, 405, 598, 598, 608, 608], "ζ = 1/2": [18, 18, 22, 22, 28, 28, 29, 38, 40, 47, 51, 51, 71, 71, 71, 82, 89, 98, 98, 98, 98, 100, 110, 110, 115, 115, 115, 116, 128, 131, 131, 131, 131, 148, 148, 154, 155, 155, 158, 170, 170, 171, 171, 209, 213, 239, 243, 243, 249, 263, 278, 314, 314, 324, 324, 332, 337, 343, 343, 346, 346, 363, 363, 364, 367, 371, 371, 371, 378, 378, 382, 388, 388, 390, 390, 398, 406, 601, 601, 603, 603]}}, "density_of_states": {"bin_width_cm-1": 40, "percent_of_modes": [11, 9, 16, 11, 7, 4, 6, 3, 10, 19, 0, 0, 0, 0, 2, 3]}, "mean_frequency_cm-1": 221, "mean_frequency_by_element_cm-1": {"Tl": 29, "Ga": 193, "O": 452, "S": 249}, "debye_temperature_of_the_mean_frequency_K": 424, "widest_gap_cm-1": 189, "branch_groups": [{"branches": 43, "range_cm-1": [0, 179], "kinetic_energy_percent": {"Ga": 39, "S": 38, "Tl": 21}}, {"branches": 8, "range_cm-1": [209, 281], "kinetic_energy_percent": {"Ga": 46, "S": 33, "O": 20}}, {"branches": 26, "range_cm-1": [312, 406], "kinetic_energy_percent": {"S": 76, "Ga": 24}}, {"branches": 4, "range_cm-1": [595, 630], "kinetic_energy_percent": {"O": 91}}], "zero_point_energy_meV_per_atom": 41.1, "vibrational_free_energy_meV_per_atom": {"50 K": 40, "100 K": 35, "200 K": 15, "298 K": -15, "600 K": -147, "1000 K": -380}, "vibrational_entropy_J_per_K_mol_atoms": {"50 K": 6.2, "100 K": 13.4, "200 K": 24.8, "298 K": 33.1, "600 K": 49.4, "1000 K": 61.9}, "isochoric_heat_capacity_J_per_K_mol_atoms": {"50 K": 7.5, "100 K": 13.2, "200 K": 19.5, "298 K": 22.0, "600 K": 24.1, "1000 K": 24.6}, "isochoric_specific_heat_at_298_K_J_per_g_K": 0.352, "mean_on_site_force_constant_N_per_m": {"Tl": 13, "Ga": 210, "O": 229, "S": 145}, "rms_displacement_along_one_axis_at_298_K_Å": {"Tl": 0.246, "Ga": 0.103, "O": 0.11, "S": 0.13}, "rms_displacement_along_one_axis_at_0_K_Å": {"Tl": 0.057, "Ga": 0.044, "O": 0.06, "S": 0.057}, "rms_displacement_by_axis_at_298_K_Å": {"Tl": {"c": 0.205, "perpendicular to c": 0.264}, "Ga": {"c": 0.101, "perpendicular to c": 0.104}, "O": {"c": 0.132, "perpendicular to c": 0.097}, "S": {"c": 0.151, "perpendicular to c": 0.119}}}, "ground_state": {"method": "r²SCAN", "program": "dft", "energy_above_hull_meV_per_atom": 7, "magnetic_order": "none"}, "notes_on_the_results": {"notes": ["The zone's boundary is listed only where a wave doubles the cell. The softest mode there has 96% of its kinetic energy on Tl, and moves the atoms mostly perpendicular to c. Tl moves furthest."]}, "run_times": {"this_property": ["r²SCAN single point (27 atoms, 48 k-points): 51 s on 4 vCPUs (AMD EPYC).", "r²SCAN single point, 138 runs: from 13 s (27 atoms, 48 k-points) to 65 s (54 atoms, 24 k-points) on 16 vCPUs, summing to 78 min.", "r²SCAN DFPT permittivity and Born charges with their ground state (27 atoms, 36 k-points, further k-points of its own for the field's response): 44 s on 16 vCPUs (AMD EPYC).", "phonopy, phonon spectrum and thermal properties from given force constants (27 atoms): 5 s on 4 vCPUs (AMD EPYC).", "phonopy, phonon density of states from given force constants (27 atoms): 3 s on 4 vCPUs (AMD EPYC).", "phonopy, phonon dispersion from given force constants (27 atoms): 2 s on 4 vCPUs (AMD EPYC).", "Together these used 21 vCPU-hours."]}}